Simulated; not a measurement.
{"formula": "K2Ti(BO3)2", "space_group": "R-3m", "property": "refractive index and optical absorption", "method": {"name": "r²SCAN by independent particles, moved to HSE06's gap, without excitons, local fields, phonons or spin–orbit coupling", "program": "dft", "known_error": "In our tests on 54 crystals with direct gaps over 1.2 eV, it missed the refractive index measured below the gap by 3% on average, while Abbe numbers were about a quarter too high, and absorption near the edge was often only half the measured."}, "notes": ["The onsets share the error of HSE06's gap. In our tests on 25 oxides of early transition metals to which it gave 2 to 4 eV, HSE06 missed the measured gap, mostly an edge of absorption, by 0.4 eV on average, and was usually too wide.", "The remaining notes are on the crystal's structure and ground state.", "The gap in r²SCAN is typically 20 to 30% too narrow, by our tests."], "structure": {"cell": {"a": 5.136, "c": 17.066}, "sites": [["K", "6c", 0, 0, 0.2096], ["Ti", "3a", 0, 0, 0], ["B", "6c", 0, 0, 0.399], ["O", "18h", 0.1547, 0.8453, 0.5992]], "relaxed_in": "r²SCAN", "starting_structure": "a calculated one, made by putting other elements into a structure from the Materials Project or the Crystallography Open Database and relaxing it with the learned potential PET-OMat"}, "values": {"refractive_index_at_long_wavelengths": 1.83, "electronic_permittivity": 3.37, "refractive_index_at_589_nm": 1.88, "refractive_index_at_589_nm_by_polarisation": {"across c": 1.93, "along c": 1.78}, "birefringence_at_long_wavelengths": 0.133, "birefringence_at_589_nm": 0.15, "abbe_number": 25, "onset_of_direct_absorption_at_1_per_μm_eV": 4.36, "onset_above_band_gap_eV": 0.75, "onset_of_direct_absorption_at_10_per_μm_eV": 4.62, "direct_absorption_at_589_nm_per_μm": 0, "efficiency_of_an_ideal_solar_cell_0.5_μm_thick_by_direct_absorption_percent": 0.0}, "ground_state": {"method": "r²SCAN", "program": "dft", "energy_above_hull_meV_per_atom": 3, "magnetic_order": "none"}, "notes_on_the_results": {"notes": ["Every transition is moved up by 1.29 eV, which makes the least direct gap 3.61 eV, as in HSE06. That is also its band gap.", "The transition across r²SCAN's least direct gap, at Γ, is forbidden or nearly so: its Kane energy 2|p|²/m is under 0.01 eV. The first transition at that point whose mean Kane energy is 1 eV or more lies 1.02 eV higher.", "Direct absorption that is under 1 per μm, but can still matter in a thick piece, begins at the least direct gap of 3.61 eV.", "The polarisations' onsets lie close together: their spread, from where one reaches 1 per μm to where all do, is 0.04 eV.", "Up to 11 eV, the mean ε₂, smoothed by 0.1 eV, has peaks of 4.4 at 5.7 eV, 1.8 at 7.4 eV and 2.6 at 8.4 eV."]}, "run_times": {"this_property": ["HSE06 single point with band energies (11 atoms, 108 k-points, bands at 2 k-points): 21 s on 16 vCPUs (Intel Xeon).", "r²SCAN single point with independent-particle optics (11 atoms, 196 k-points, 72 bands, k·p interpolation between the k-points): 24 s on 4 vCPUs (AMD EPYC).", "r²SCAN single point with independent-particle optics (11 atoms, 196 k-points, 1 k-point for the optics, 21 empty bands): 4 s on 4 vCPUs (AMD EPYC).", "Together these used 7.5 vCPU-minutes."]}}